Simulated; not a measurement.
{"formula": "HfS2", "space_group": "Fd-3m", "property": "point defect", "of": {"defect": "Hf vacancy"}, "method": {"name": "HSE06 supercell at one k-point, with the atoms held where r²SCAN left them after a search in PBEsol, and corrected for its size", "program": "VASP 6.6.1, with our DFT code for the band gap and the permittivities, and pydefect 0.10.1 for the correction"}, "caution": "Some of these results are doubtful; see the notes after them.", "structure": {"origin_choice": 2, "cell": {"a": 10.359}, "sites": [["Hf", "16c", 0, 0, 0], ["S", "32e", 0.246, 0.246, 0.246]], "relaxed_in": "r²SCAN", "starting_structure": "a calculated one from the Alexandria database"}, "values": {"host_band_gap_eV": 1.43, "stable_charges": [2, 0, -2, -4], "transition_levels": [{"charges": "+2/0", "above_valence_band_eV": 0.6, "below_conduction_band_eV": 0.83}, {"charges": "0/-2", "above_valence_band_eV": 1.07, "below_conduction_band_eV": 0.37}, {"charges": "-2/-4", "above_valence_band_eV": 1.21, "below_conduction_band_eV": 0.22}]}, "ground_state": {"method": "r²SCAN", "program": "our DFT code", "energy_above_hull_meV_per_atom": 9, "magnetic_order": "none"}, "notes_on_the_results": {"notes": ["Charges from +2 to −4 were calculated, in a supercell of 48 atoms whose images lie 10.4 Å apart. There, at one mean-value k-point, away from Γ, VASP relaxed 29 defect structures with PBEsol, and then, with r²SCAN, the best at each charge that the defect held. A relaxation stops, often at its first step in the second functional, once it is predicted to gain under 4 meV more in the first or 8 meV in the second, and that gain is counted. One that runs out of steps may have up to 50 meV left. The size correction (after Kumagai and Oba) uses a static permittivity of 34.", "VASP then ran HSE06 on eight of the defect's structures and on the perfect cell, with the atoms held. Those are the states that were stable in r²SCAN or might become so, and the hybrid hasn't tested any other charge. The valence-band top is the perfect cell's highest level, moved by r²SCAN's step from its k-point to the true top, and the gap of 1.4 eV is HSE06's by our DFT code. These values leave out spin–orbit coupling, which narrows the ground state's gap by 0.05 eV.", "As the Fermi level rises through the gap, the defect's charge goes from +2 to 0, then −2, then −4. (+2/0) lies 0.60 eV above the valence-band top and 0.83 eV below the conduction-band bottom. It takes more than one electron at once (negative U), and there the charge +1 lies 0.23 eV higher. (0/−2) lies 1.07 eV above the valence-band top and 0.37 eV below the conduction-band bottom. It takes more than one electron at once (negative U), and there the charge −1 lies 0.70 eV higher. (−2/−4) lies 1.21 eV above the valence-band top and 0.22 eV below the conduction-band bottom. It takes more than one electron at once (negative U), and there the charge −3 lies 0.59 eV higher.", "Counting from the valence-band top, the study from r²SCAN's energies, in the same gap, has (+2/0) at 0.54 eV; (0/−2) unsettled at 0.99 eV; (−2/−4) at 1.05 eV.", "At a charge of −4, its 6 nearest S (at first 2.55 Å away) move about 0.15 Å outwards. At a charge of −2, its 6 nearest S (at first 2.55 Å away) move by up to 0.4 Å outwards and 0.6 Å inwards, and two S have formed a bond of 2.09 Å. At a charge of 0, one S atom nearby moves 2.1 Å, into the empty site, and then has 2 S at 2.09 to 2.13 Å. At a charge of +2, one S atom nearby moves 2.8 Å, into the empty site, and then has 3 S at 2.10 to 2.27 Å.", "At a charge of −2 or above, the vacancy's holes can bond the anions around it in many ways. So further starting structures brought those anions together, or moved one towards the empty site. The most promising new structures, if any, were also relaxed in r²SCAN, and count where it finds them clearly lower. A still lower one isn't ruled out. That near the conduction-band bottom, and at so high a charge, (−2/−4) may not lie in the gap at all, given the error of the correction for the cell's size.", "At a charge of +2 it has in effect become S on Hf's site beside a vacancy of S. No barrier to that change was calculated, so a plain vacancy may persist, with other levels. Only the nearest neighbours are listed, so longer bonds may be left out.", "The remaining notes are on the crystal's structure and ground state.", "The crystal lies 9 meV per atom above another structure of this formula, one from the Materials Project in space group P-3m1.", "At its size, the gap in r²SCAN is typically 20 to 40% too narrow, by our tests, and can be under half the real one."], "on_the_method": {"known_error": "This sort of defect wasn't checked systematically, but donors' levels deeper than 0.1 eV were 0.3 eV from measured ones on average, and anion vacancies' 0.5 eV."}}, "run_times": {"this_property": ["Our DFT code, HSE06 single point (12 atoms, 4×4×4 k-mesh): 33 s on 16 vCPUs (AMD EPYC).", "Our DFT code, r²SCAN single point with band energies (12 atoms, 4×4×4 k-mesh, bands at 4 k-points): 11 s on 4 vCPUs (AMD EPYC).", "Our DFT code, r²SCAN DFPT Γ-point phonons, permittivity and Born charges with their ground state (12 atoms, 5×5×5 k-mesh, further k-points of its own for the field's response): 56 s on 16 vCPUs (AMD EPYC).", "pydefect, finite-size charge corrections, 41 runs: 2 to 7 s each on 4 vCPUs (AMD EPYC), summing to 2.0 min.", "Its runs, timed or not, include those on the perfect crystal, and the semilocal search for the defect's structures."]}}